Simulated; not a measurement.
{"series": "on bare W(110): first L is adsorbed alone; and in this step it breaks at its C–H bond", "what_changes": "the ligand L", "about": "These values are gathered from the members' own records, and the series may have further members that aren't given here. A pair of members is compared in the methods that have both. The methods disagree on it if two put it in opposite orders, each by more than any stated margin, and it's otherwise too close to tell if one is within that margin. Signs are counted likewise. A percentage is null where the mean size is within the margin. Agreement between methods doesn't show that they're right.", "quantities": [{"quantity": "the barrier from the lowest earlier minimum on the surface to the saddle, in eV", "methods_and_checks": ["Plane-wave PAW DFT on slabs in the DFT code, with no zero-point terms. A learned potential proposed the structures, r²SCAN+rVV10 converged them, and any other method is a single point on those. This sort of step passed our check against measurements. Against 3 measured barriers to breaking a C–H bond of an alkyl or of formate, on Cu and Al, with zero-point terms added, r²SCAN+rVV10 was off by 0.17 eV on average (16% of their mean size), and too low in each. On the same structures the error was 0.20 eV (19%) in rev-vdW-DF2, 0.23 eV (22%) in RPBE. Of 2 differences over 0.3 eV between those cases, r²SCAN+rVV10 had the right sign in 2, and was off by 0.21 eV (30%) on average. One reference rests on a desorption peak with an assumed prefactor, and no other bond or metal was checked. RPBE has no dispersion term, so can put a state that dispersion binds, as it does a large adsorbed molecule, far too high. The methods' agreement is therefore also counted without it."], "members": [{"member": "Cp", "r²SCAN+rVV10": 0.95, "rev-vdW-DF2": 0.91, "RPBE": 0.94}, {"member": "Et", "r²SCAN+rVV10": 0.26, "rev-vdW-DF2": 0.26, "RPBE": 0.31}, {"member": "Me", "r²SCAN+rVV10": 0.59, "rev-vdW-DF2": 0.57, "RPBE": 0.6}, {"member": "NMe₂", "r²SCAN+rVV10": 0.5, "rev-vdW-DF2": 0.5, "RPBE": 0.55}], "agreement": {"margin": 0.03, "all methods but RPBE": {"on_each_member's_sign": {"agree": 4, "disagree": 0}, "on_each_pair's_order": {"agree": 6, "disagree": 0}}, "all methods": {"on_each_member's_sign": {"agree": 4, "disagree": 0}, "on_each_pair's_order": {"agree": 6, "disagree": 0}}, "rev-vdW-DF2 against r²SCAN+rVV10": {"on_each_member's_sign": {"agree": 4, "disagree": 0}, "on_each_pair's_order": {"agree": 6, "disagree": 0}, "mean_difference": -0.015, "mean_absolute_difference_as_percent_of_the_mean_size": 2.6, "mean_absolute_difference_in_changes_between_members_as_percent_of_their_mean_size": 6.5}, "RPBE against r²SCAN+rVV10": {"on_each_member's_sign": {"agree": 4, "disagree": 0}, "on_each_pair's_order": {"agree": 6, "disagree": 0}, "mean_difference": 0.025, "mean_absolute_difference_as_percent_of_the_mean_size": 5.2, "mean_absolute_difference_in_changes_between_members_as_percent_of_their_mean_size": 10.2}}}, {"quantity": "the largest rise on the whole way from the reactants to the products, any desorption included, in eV", "methods_and_checks": ["Plane-wave PAW DFT on slabs in the DFT code, with no zero-point terms. A learned potential proposed the structures, r²SCAN+rVV10 converged them, and any other method is a single point on those. This sort of step passed our check against measurements. Against 3 measured barriers to breaking a C–H bond of an alkyl or of formate, on Cu and Al, with zero-point terms added, r²SCAN+rVV10 was off by 0.17 eV on average (16% of their mean size), and too low in each. On the same structures the error was 0.20 eV (19%) in rev-vdW-DF2, 0.23 eV (22%) in RPBE. Of 2 differences over 0.3 eV between those cases, r²SCAN+rVV10 had the right sign in 2, and was off by 0.21 eV (30%) on average. One reference rests on a desorption peak with an assumed prefactor, and no other bond or metal was checked. RPBE has no dispersion term, so can put a state that dispersion binds, as it does a large adsorbed molecule, far too high. The methods' agreement is therefore also counted without it."], "members": [{"member": "Cp", "r²SCAN+rVV10": 0.95, "rev-vdW-DF2": 0.91, "RPBE": 0.94}, {"member": "Et", "r²SCAN+rVV10": 0.26, "rev-vdW-DF2": 0.26, "RPBE": 0.31}, {"member": "Me", "r²SCAN+rVV10": 0.59, "rev-vdW-DF2": 0.57, "RPBE": 0.6}, {"member": "NMe₂", "r²SCAN+rVV10": 0.5, "rev-vdW-DF2": 0.5, "RPBE": 0.55}], "agreement": {"margin": 0.03, "all methods but RPBE": {"on_each_member's_sign": {"agree": 4, "disagree": 0}, "on_each_pair's_order": {"agree": 6, "disagree": 0}}, "all methods": {"on_each_member's_sign": {"agree": 4, "disagree": 0}, "on_each_pair's_order": {"agree": 6, "disagree": 0}}, "rev-vdW-DF2 against r²SCAN+rVV10": {"on_each_member's_sign": {"agree": 4, "disagree": 0}, "on_each_pair's_order": {"agree": 6, "disagree": 0}, "mean_difference": -0.015, "mean_absolute_difference_as_percent_of_the_mean_size": 2.6, "mean_absolute_difference_in_changes_between_members_as_percent_of_their_mean_size": 6.5}, "RPBE against r²SCAN+rVV10": {"on_each_member's_sign": {"agree": 4, "disagree": 0}, "on_each_pair's_order": {"agree": 6, "disagree": 0}, "mean_difference": 0.025, "mean_absolute_difference_as_percent_of_the_mean_size": 5.2, "mean_absolute_difference_in_changes_between_members_as_percent_of_their_mean_size": 10.2}}}, {"quantity": "the reaction energy, in eV", "methods_and_checks": ["Plane-wave PAW DFT on slabs in the DFT code, with no zero-point terms. A learned potential proposed the structures, r²SCAN+rVV10 converged them, and any other method is a single point on those. This sort of step passed our check against measurements. Against 3 measured barriers to breaking a C–H bond of an alkyl or of formate, on Cu and Al, with zero-point terms added, r²SCAN+rVV10 was off by 0.17 eV on average (16% of their mean size), and too low in each. On the same structures the error was 0.20 eV (19%) in rev-vdW-DF2, 0.23 eV (22%) in RPBE. Of 2 differences over 0.3 eV between those cases, r²SCAN+rVV10 had the right sign in 2, and was off by 0.21 eV (30%) on average. One reference rests on a desorption peak with an assumed prefactor, and no other bond or metal was checked. RPBE has no dispersion term, so can put a state that dispersion binds, as it does a large adsorbed molecule, far too high. The methods' agreement is therefore also counted without it."], "members": [{"member": "Cp", "r²SCAN+rVV10": -0.39, "rev-vdW-DF2": -0.25, "RPBE": -0.21}, {"member": "Et", "r²SCAN+rVV10": -0.78, "rev-vdW-DF2": -0.66, "RPBE": -0.56}, {"member": "Me", "r²SCAN+rVV10": -0.52, "rev-vdW-DF2": -0.4, "RPBE": -0.37}, {"member": "NMe₂", "r²SCAN+rVV10": -1.12, "rev-vdW-DF2": -0.91, "RPBE": -0.82}], "agreement": {"margin": 0.03, "all methods but RPBE": {"on_each_member's_sign": {"agree": 4, "disagree": 0}, "on_each_pair's_order": {"agree": 6, "disagree": 0}}, "all methods": {"on_each_member's_sign": {"agree": 4, "disagree": 0}, "on_each_pair's_order": {"agree": 6, "disagree": 0}}, "rev-vdW-DF2 against r²SCAN+rVV10": {"on_each_member's_sign": {"agree": 4, "disagree": 0}, "on_each_pair's_order": {"agree": 6, "disagree": 0}, "mean_difference": 0.148, "mean_absolute_difference_as_percent_of_the_mean_size": 21.0, "mean_absolute_difference_in_changes_between_members_as_percent_of_their_mean_size": 11.8}, "RPBE against r²SCAN+rVV10": {"on_each_member's_sign": {"agree": 4, "disagree": 0}, "on_each_pair's_order": {"agree": 6, "disagree": 0}, "mean_difference": 0.213, "mean_absolute_difference_as_percent_of_the_mean_size": 30.2, "mean_absolute_difference_in_changes_between_members_as_percent_of_their_mean_size": 20.0}}}]}